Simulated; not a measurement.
{"material": "amorphous Ga₀.₇Y₀.₃O₁.₅ on GaAs", "family": "amorphous insulators on silicon, germanium and other cubic channels", "design": {"channel": "GaAs", "host": "Ga", "guest": "Y", "share": 0.3, "nitrogen": 0}, "what": "one periodic stack of amorphous Ga₀.₇Y₀.₃O₁.₅ and GaAs(001), with two interfaces", "formula": "Ga90Y18As40O102", "method": "A stack is periodic, with two abrupt interfaces on GaAs(001), and has no native oxide, interlayer, hydrogen or fixed charge. Both of the channel's faces end in Ga. The insulator has just enough extra anions to take the electrons of the faces' cut bonds. The insulator was melted and quenched between the faces by the learned potential PET-MAD, with every mass set to 25 u, under restraints that keep the channel whole, its back bonds free of anions, the anions apart and the film unpolarised. Then r²SCAN relaxed it for up to about eight steps at one k-point, with the channel's inner planes held, and lined up the two sides by the potentials at their atoms. The insulator's edges are medians over 6 cells of the glass alone, which PET-MAD quenched and r²SCAN relaxed. They are from PBE0 with 1/ε∞ of exact exchange, in one snapshot of PET-MAD's zero-point and 300 K vibrations. The channel's edges are HSE06's at r²SCAN's lattice, with the valence edge raised as spin–orbit coupling raises r²SCAN's. The code is our DFT code, but for the channel's lattice and spin–orbit shift and the glass's ε∞, which are VASP's.", "check_against_measurements": {"summary": "This method failed its check, against internal photoemission from one group on 12 channels and photoemission from seven groups on silicon. Between channels, a change in the insulator's conduction edge over the channel's valence edge was 0.68 eV off (root mean square), where 0.5 was allowed and predicting no change gives 0.70. A change of insulator was 0.69 eV off for electrons, against 0.64, and 0.87 for holes, against 0.92. Without silica, both were about twice as far off as predicting no change. Against internal photoemission, the conduction edges of insulators other than silica lay 0.5 eV too low on silicon, on average, and 0.5 eV too high on germanium. Barriers for holes were 0.7 eV too high on average, and Al₂O₃'s and HfO₂'s on silicon 0.9 to 2.3 eV too high. Nine of the alloy channels weren't compared, SiGe among them. The channel's gap, which the barrier for electrons subtracts, is unchecked, as are the density, the permittivity and the bonds.", "properties": {}}, "caveats": ["The potential feels no long-range field, and it sets where the ions near the interface end up, and so the interface's dipole. Melting eight pairs again in r²SCAN moved their mean barriers by up to 0.7 eV, and the standard errors leave that out.", "A stack has a gap if r²SCAN gives it over 0.3 eV at its one k-point. The others are averaged in, and the mean is unsound if they are the majority.", "By our own rule, a cell is partly crystallised if its cations' strongest Bragg peak is over half a perfect crystal's. Glassy ones have 0.15 to 0.4 of it, and some lie between.", "The hybrid's gaps of these glasses can miss those of real films by about 2 eV either way. Silica's is 9.9 eV against a measured 8.9 (Afanas'ev and Stesmans, 2000)."], "this_stack": {"electron_barrier_ev": 0.691, "hole_barrier_ev": 3.288, "r2scan_gap_at_one_k_point_ev": 1.426}, "mean_of_all_stacks": {"electron_barrier_ev": 0.783, "hole_barrier_ev": 3.196, "percent_with_a_gap": 100.0}, "partly_crystallised": false, "strongest_bragg_peak_of_the_cations": 0.152, "mean_atom_of_the_channel_faces": {"bonds_to_insulator_anions": 2.062, "bonds_to_insulator_cations": 0.188, "bonds_along_the_face": 0.0, "share_with_under_four_bonds": 0.0}, "largest_force_left_ev_angstrom": 0.058, "quench_ps": 14.1, "structure_from_learned_potential": {"lattice_angstrom": [[11.336, 0.0, 0.0], [0.0, 11.336, 0.0], [0.0, 0.0, 33.27]], "sites_fractional": [["Ga", 0.0154, 0.0253, 0.4256], ["Ga", 0.2058, 0.2427, 0.4375], ["Ga", 0.9735, 0.4937, 0.4259], ["Ga", 0.2974, 0.802, 0.4312], ["Ga", 0.5096, 0.0244, 0.4188], ["Ga", 0.7412, 0.2429, 0.4272], ["Ga", 0.5219, 0.5209, 0.4206], ["Ga", 0.7406, 0.7326, 0.4235], ["As", 0.1196, 0.3785, 0.3874], ["As", 0.3592, 0.1406, 0.3868], ["As", 0.1345, 0.8825, 0.3868], ["As", 0.3746, 0.6386, 0.3868], ["As", 0.6271, 0.3738, 0.3823], ["As", 0.8751, 0.1293, 0.3834], ["As", 0.6321, 0.881, 0.383], ["As", 0.876, 0.6289, 0.3801], ["Ga", 0.002, 0.2541, 0.3415], ["Ga", 0.2521, 0.0062, 0.3415], ["Ga", 0.0069, 0.7554, 0.3415], ["Ga", 0.2494, 0.5022, 0.3436], ["Ga", 0.4957, 0.251, 0.342], ["Ga", 0.7554, 0.0023, 0.3402], ["Ga", 0.5029, 0.7539, 0.3413], ["Ga", 0.7503, 0.5002, 0.3399], ["As", 0.125, 0.125, 0.2982], ["As", 0.375, 0.375, 0.2982], ["As", 0.125, 0.625, 0.2982], ["As", 0.375, 0.875, 0.2982], ["As", 0.625, 0.125, 0.2982], ["As", 0.875, 0.375, 0.2982], ["As", 0.625, 0.625, 0.2982], ["As", 0.875, 0.875, 0.2982], ["Ga", 0.0, 0.0, 0.2556], ["Ga", 0.25, 0.25, 0.2556], ["Ga", 0.0, 0.5, 0.2556], ["Ga", 0.25, 0.75, 0.2556], ["Ga", 0.5, 0.0, 0.2556], ["Ga", 0.75, 0.25, 0.2556], ["Ga", 0.5, 0.5, 0.2556], ["Ga", 0.75, 0.75, 0.2556], ["As", 0.125, 0.375, 0.213], ["As", 0.375, 0.125, 0.213], ["As", 0.125, 0.875, 0.213], ["As", 0.375, 0.625, 0.213], ["As", 0.625, 0.375, 0.213], ["As", 0.875, 0.125, 0.213], ["As", 0.625, 0.875, 0.213], ["As", 0.875, 0.625, 0.213], ["Ga", 0.0, 0.25, 0.1704], ["Ga", 0.25, 0.0, 0.1704], ["Ga", 0.0, 0.75, 0.1704], ["Ga", 0.25, 0.5, 0.1704], ["Ga", 0.5, 0.25, 0.1704], ["Ga", 0.75, 0.0, 0.1704], ["Ga", 0.5, 0.75, 0.1704], ["Ga", 0.75, 0.5, 0.1704], ["As", 0.125, 0.125, 0.1278], ["As", 0.375, 0.375, 0.1278], ["As", 0.125, 0.625, 0.1278], ["As", 0.375, 0.875, 0.1278], ["As", 0.625, 0.125, 0.1278], ["As", 0.875, 0.375, 0.1278], ["As", 0.625, 0.625, 0.1278], ["As", 0.875, 0.875, 0.1278], ["Ga", 0.9959, 0.0085, 0.0863], ["Ga", 0.2497, 0.2472, 0.0843], ["Ga", 0.004, 0.4978, 0.0845], ["Ga", 0.2515, 0.7507, 0.0852], ["Ga", 0.5012, 0.0035, 0.0828], ["Ga", 0.7407, 0.2562, 0.082], ["Ga", 0.5008, 0.5016, 0.081], ["Ga", 0.749, 0.7475, 0.0846], ["As", 0.1297, 0.3713, 0.041], ["As", 0.372, 0.1294, 0.0368], ["As", 0.1357, 0.8938, 0.0468], ["As", 0.3726, 0.6321, 0.0394], ["As", 0.6244, 0.3847, 0.032], ["As", 0.8645, 0.122, 0.0427], ["As", 0.6262, 0.8734, 0.0414], ["As", 0.8821, 0.6273, 0.042], ["Ga", 0.9758, 0.2629, 0.0039], ["Ga", 0.2653, 0.9813, 0.9942], ["Ga", 0.9949, 0.7854, 0.0096], ["Ga", 0.2523, 0.5021, 0.9968], ["Ga", 0.4531, 0.2855, 0.9915], ["Ga", 0.7611, 0.9807, 0.9969], ["Ga", 0.4876, 0.7733, 0.9967], ["Ga", 0.783, 0.5044, 0.9909], ["Ga", 0.0775, 0.7916, 0.5824], ["O", 0.9812, 0.2257, 0.6582], ["Y", 0.2917, 0.991, 0.6733], ["O", 0.7693, 0.2162, 0.4831], ["O", 0.6874, 0.6402, 0.8683], ["O", 0.6938, 0.2065, 0.7723], ["Ga", 0.4541, 0.9622, 0.588], ["O", 0.1535, 0.1979, 0.8916], ["Ga", 0.4096, 0.366, 0.5023], ["O", 0.5418, 0.7379, 0.5214], ["O", 0.251, 0.3305, 0.4836], ["Ga", 0.6383, 0.6235, 0.7549], ["Y", 0.7892, 0.3813, 0.7833], ["O", 0.7174, 0.6461, 0.5675], ["O", 0.0314, 0.8809, 0.6257], ["O", 0.8336, 0.0227, 0.6549], ["O", 0.5375, 0.4138, 0.8855], ["Ga", 0.4444, 0.469, 0.5907], ["O", 0.2073, 0.7946, 0.686], ["Ga", 0.3618, 0.1882, 0.5543], ["Y", 0.0666, 0.9649, 0.7468], ["Ga", 0.7934, 0.9182, 0.4953], ["Ga", 0.6619, 0.301, 0.8766], ["Ga", 0.6888, 0.7017, 0.9201], ["Ga", 0.507, 0.8794, 0.4993], ["Ga", 0.151, 0.4768, 0.6247], ["Y", 0.7228, 0.0179, 0.8925], ["Ga", 0.4755, 0.2256, 0.6438], ["Y", 0.2807, 0.3268, 0.7069], ["O", 0.3919, 0.9433, 0.5349], ["O", 0.4112, 0.0239, 0.903], ["O", 0.551, 0.4393, 0.5465], ["Ga", 0.3181, 0.1436, 0.7979], ["O", 0.4516, 0.125, 0.5951], ["O", 0.2849, 0.8051, 0.7689], ["Ga", 0.4025, 0.3944, 0.9163], ["O", 0.738, 0.4162, 0.8471], ["O", 0.6003, 0.1419, 0.4429], ["O", 0.2772, 0.442, 0.8844], ["Y", 0.7577, 0.0331, 0.5928], ["O", 0.6255, 0.5514, 0.7002], ["O", 0.1044, 0.9054, 0.5373], ["O", 0.6381, 0.6194, 0.4419], ["Ga", 0.9903, 0.3366, 0.6983], ["O", 0.9763, 0.6984, 0.5524], ["Ga", 0.1591, 0.3184, 0.5349], ["O", 0.0678, 0.8845, 0.8091], ["Ga", 0.8183, 0.1144, 0.7902], ["O", 0.0526, 0.6625, 0.742], ["Ga", 0.5878, 0.5317, 0.8464], ["O", 0.3302, 0.1874, 0.6635], ["O", 0.2058, 0.0464, 0.9468], ["O", 0.2038, 0.1625, 0.5479], ["O", 0.7997, 0.7658, 0.476], ["O", 0.7883, 0.6649, 0.7381], ["O", 0.6214, 0.5064, 0.7896], ["O", 0.5502, 0.3548, 0.6161], ["O", 0.331, 0.3629, 0.5549], ["O", 0.1457, 0.358, 0.8196], ["O", 0.1142, 0.423, 0.6745], ["O", 0.6158, 0.1562, 0.8584], ["O", 0.1875, 0.6282, 0.8254], ["Ga", 0.1969, 0.7916, 0.8172], ["Ga", 0.3048, 0.5962, 0.8632], ["Ga", 0.1364, 0.3542, 0.8747], ["O", 0.6562, 0.7981, 0.6694], ["O", 0.789, 0.8261, 0.9056], ["Y", 0.6837, 0.3661, 0.6734], ["Ga", 0.6247, 0.1505, 0.5014], ["O", 0.7797, 0.2346, 0.9061], ["Ga", 0.9335, 0.8878, 0.8408], ["O", 0.827, 0.0058, 0.8309], ["O", 0.6799, 0.1851, 0.5571], ["O", 0.4476, 0.0303, 0.7971], ["Ga", 0.7403, 0.6706, 0.6824], ["O", 0.1624, 0.1093, 0.7836], ["O", 0.1385, 0.5296, 0.9609], ["O", 0.9164, 0.2423, 0.8042], ["O", 0.6884, 0.0317, 0.9536], ["O", 0.6736, 0.9714, 0.7317], ["Ga", 0.903, 0.3169, 0.9252], ["O", 0.2207, 0.7837, 0.4792], ["Y", 0.5433, 0.1223, 0.7406], ["Ga", 0.4515, 0.5391, 0.6986], ["O", 0.3698, 0.224, 0.7533], ["Ga", 0.6748, 0.3449, 0.5705], ["O", 0.4664, 0.2091, 0.5106], ["O", 0.9417, 0.9562, 0.4704], ["O", 0.3133, 0.8467, 0.849], ["O", 0.4468, 0.9656, 0.7087], ["O", 0.8614, 0.3862, 0.4446], ["O", 0.076, 0.7868, 0.9606], ["O", 0.8808, 0.3776, 0.9771], ["Ga", 0.5879, 0.7348, 0.5777], ["Y", 0.8754, 0.5739, 0.8642], ["O", 0.2347, 0.7442, 0.5687], ["O", 0.3879, 0.4345, 0.9715], ["O", 0.2974, 0.5384, 0.733], ["O", 0.4141, 0.6898, 0.6876], ["O", 0.3693, 0.8697, 0.975], ["Y", 0.1282, 0.5107, 0.7764], ["O", 0.8396, 0.3776, 0.7133], ["Y", 0.877, 0.5675, 0.586], ["Ga", 0.1283, 0.6593, 0.9304], ["Ga", 0.2564, 0.8503, 0.5283], ["O", 0.6025, 0.1912, 0.6764], ["O", 0.0175, 0.5806, 0.4682], ["Y", 0.0212, 0.7302, 0.6763], ["O", 0.111, 0.1226, 0.4569], ["O", 0.4647, 0.3839, 0.6907], ["O", 0.5607, 0.91, 0.8611], ["Ga", 0.9518, 0.2803, 0.6073], ["O", 0.9797, 0.9634, 0.8962], ["O", 0.0938, 0.3276, 0.7425], ["Y", 0.0124, 0.75, 0.4907], ["O", 0.4888, 0.4705, 0.4724], ["O", 0.6024, 0.8978, 0.5869], ["Y", 0.4654, 0.8308, 0.8095], ["O", 0.1092, 0.0376, 0.6863], ["O", 0.7732, 0.5784, 0.9424], ["O", 0.9306, 0.521, 0.7972], ["O", 0.0059, 0.2788, 0.5179], ["O", 0.4775, 0.635, 0.5996], ["Ga", 0.483, 0.0654, 0.8538], ["O", 0.4082, 0.2423, 0.9363], ["O", 0.9295, 0.8578, 0.713], ["O", 0.9996, 0.6928, 0.8966], ["O", 0.9901, 0.4106, 0.8906], ["O", 0.803, 0.364, 0.6111], ["O", 0.9533, 0.1234, 0.5906], ["O", 0.6386, 0.9789, 0.4992], ["O", 0.429, 0.9004, 0.4505], ["O", 0.2765, 0.6835, 0.9086], ["Ga", 0.87, 0.3418, 0.4976], ["O", 0.8594, 0.6253, 0.65], ["Ga", 0.3058, 0.1416, 0.907], ["O", 0.7874, 0.4366, 0.5332], ["Ga", 0.0659, 0.0842, 0.9216], ["Ga", 0.9957, 0.0456, 0.6455], ["O", 0.8821, 0.742, 0.8217], ["O", 0.9049, 0.0679, 0.7456], ["O", 0.3559, 0.181, 0.85], ["Ga", 0.9165, 0.6747, 0.7729], ["O", 0.5487, 0.7386, 0.9449], ["O", 0.0676, 0.3895, 0.5852], ["Y", 0.3085, 0.7035, 0.6284], ["Y", 0.4074, 0.8371, 0.9086], ["Ga", 0.2878, 0.7085, 0.7254], ["O", 0.1046, 0.6346, 0.6234], ["O", 0.5474, 0.7539, 0.7542], ["Y", 0.6448, 0.5732, 0.507], ["Ga", 0.9393, 0.8266, 0.9285], ["O", 0.8521, 0.9656, 0.5431], ["O", 0.3541, 0.8952, 0.6222], ["O", 0.4507, 0.6293, 0.8419], ["Y", 0.0217, 0.0744, 0.5255], ["O", 0.3135, 0.4932, 0.6255], ["Ga", 0.0705, 0.2413, 0.7906], ["Ga", 0.5675, 0.8583, 0.71], ["O", 0.8835, 0.8776, 0.9816], ["O", 0.988, 0.1949, 0.9516], ["Ga", 0.8173, 0.9749, 0.7081]]}, "structure_after_r2scan": {"lattice_angstrom": [[11.336, 0.0, 0.0], [0.0, 11.336, 0.0], [0.0, 0.0, 33.27]], "sites_fractional": [["Ga", 0.0143, 0.0184, 0.4256], ["Ga", 0.204, 0.2343, 0.4375], ["Ga", 0.9712, 0.4872, 0.4263], ["Ga", 0.2957, 0.7957, 0.4311], ["Ga", 0.5082, 0.018, 0.4195], ["Ga", 0.7412, 0.2372, 0.4279], ["Ga", 0.5191, 0.5142, 0.4219], ["Ga", 0.7376, 0.725, 0.4245], ["As", 0.1189, 0.3742, 0.388], ["As", 0.3585, 0.1361, 0.3876], ["As", 0.1344, 0.8779, 0.3868], ["As", 0.3741, 0.6338, 0.3873], ["As", 0.626, 0.3695, 0.3831], ["As", 0.8745, 0.1253, 0.3839], ["As", 0.6318, 0.8762, 0.3839], ["As", 0.8747, 0.6249, 0.3807], ["Ga", 0.0005, 0.2519, 0.3417], ["Ga", 0.2508, 0.0041, 0.3414], ["Ga", 0.0048, 0.7528, 0.3415], ["Ga", 0.2479, 0.4998, 0.3436], ["Ga", 0.4945, 0.2487, 0.3421], ["Ga", 0.7535, 1.0, 0.3404], ["Ga", 0.5013, 0.7511, 0.3415], ["Ga", 0.7479, 0.4974, 0.3401], ["As", 0.125, 0.125, 0.2982], ["As", 0.375, 0.375, 0.2982], ["As", 0.125, 0.625, 0.2982], ["As", 0.375, 0.875, 0.2982], ["As", 0.625, 0.125, 0.2982], ["As", 0.875, 0.375, 0.2982], ["As", 0.625, 0.625, 0.2982], ["As", 0.875, 0.875, 0.2982], ["Ga", 0.0, 0.0, 0.2556], ["Ga", 0.25, 0.25, 0.2556], ["Ga", 0.0, 0.5, 0.2556], ["Ga", 0.25, 0.75, 0.2556], ["Ga", 0.5, 0.0, 0.2556], ["Ga", 0.75, 0.25, 0.2556], ["Ga", 0.5, 0.5, 0.2556], ["Ga", 0.75, 0.75, 0.2556], ["As", 0.125, 0.375, 0.213], ["As", 0.375, 0.125, 0.213], ["As", 0.125, 0.875, 0.213], ["As", 0.375, 0.625, 0.213], ["As", 0.625, 0.375, 0.213], ["As", 0.875, 0.125, 0.213], ["As", 0.625, 0.875, 0.213], ["As", 0.875, 0.625, 0.213], ["Ga", 0.0, 0.25, 0.1704], ["Ga", 0.25, 0.0, 0.1704], ["Ga", 0.0, 0.75, 0.1704], ["Ga", 0.25, 0.5, 0.1704], ["Ga", 0.5, 0.25, 0.1704], ["Ga", 0.75, 0.0, 0.1704], ["Ga", 0.5, 0.75, 0.1704], ["Ga", 0.75, 0.5, 0.1704], ["As", 0.125, 0.125, 0.1278], ["As", 0.375, 0.375, 0.1278], ["As", 0.125, 0.625, 0.1278], ["As", 0.375, 0.875, 0.1278], ["As", 0.625, 0.125, 0.1278], ["As", 0.875, 0.375, 0.1278], ["As", 0.625, 0.625, 0.1278], ["As", 0.875, 0.875, 0.1278], ["Ga", 0.997, 0.0065, 0.0865], ["Ga", 0.2517, 0.2444, 0.0846], ["Ga", 0.0051, 0.4956, 0.0845], ["Ga", 0.2533, 0.7479, 0.0855], ["Ga", 0.5024, 0.0009, 0.0832], ["Ga", 0.7416, 0.2543, 0.0822], ["Ga", 0.5028, 0.498, 0.0812], ["Ga", 0.7508, 0.745, 0.0848], ["As", 0.1295, 0.3663, 0.0416], ["As", 0.3712, 0.1219, 0.0374], ["As", 0.1353, 0.889, 0.0474], ["As", 0.3732, 0.6267, 0.04], ["As", 0.624, 0.3777, 0.0321], ["As", 0.8637, 0.1166, 0.0431], ["As", 0.6266, 0.8694, 0.0422], ["As", 0.8812, 0.6221, 0.0421], ["Ga", 0.9777, 0.2551, 0.0048], ["Ga", 0.2649, 0.9717, 0.9949], ["Ga", 0.995, 0.7791, 0.0105], ["Ga", 0.2534, 0.4942, 0.998], ["Ga", 0.4502, 0.2765, 0.9925], ["Ga", 0.7622, 0.9739, 0.9973], ["Ga", 0.4891, 0.7661, 0.9978], ["Ga", 0.7835, 0.4941, 0.9919], ["Ga", 0.0753, 0.7857, 0.5815], ["O", 0.978, 0.2109, 0.6591], ["Y", 0.2899, 0.9755, 0.6734], ["O", 0.7696, 0.2079, 0.4842], ["O", 0.6852, 0.6243, 0.8693], ["O", 0.6909, 0.1907, 0.773], ["Ga", 0.4529, 0.949, 0.5885], ["O", 0.1501, 0.1842, 0.892], ["Ga", 0.4068, 0.3534, 0.5019], ["O", 0.5422, 0.7269, 0.5219], ["O", 0.2488, 0.3199, 0.4844], ["Ga", 0.635, 0.6044, 0.7549], ["Y", 0.7877, 0.3649, 0.7845], ["O", 0.7173, 0.6344, 0.5689], ["O", 0.0319, 0.8666, 0.6266], ["O", 0.8326, 0.0048, 0.6551], ["O", 0.5347, 0.3974, 0.8867], ["Ga", 0.4455, 0.4551, 0.5911], ["O", 0.2073, 0.7784, 0.6866], ["Ga", 0.3617, 0.1761, 0.5546], ["Y", 0.0619, 0.9496, 0.7471], ["Ga", 0.7928, 0.9097, 0.495], ["Ga", 0.6595, 0.2846, 0.8777], ["Ga", 0.6868, 0.6879, 0.9207], ["Ga", 0.5071, 0.8681, 0.4993], ["Ga", 0.1529, 0.4606, 0.6263], ["Y", 0.7194, 0.0013, 0.8932], ["Ga", 0.4738, 0.2125, 0.6448], ["Y", 0.2788, 0.3099, 0.7079], ["O", 0.3919, 0.9298, 0.5355], ["O", 0.4091, 0.0107, 0.9043], ["O", 0.5562, 0.4287, 0.5482], ["Ga", 0.3154, 0.125, 0.7984], ["O", 0.4487, 0.1117, 0.596], ["O", 0.2872, 0.7855, 0.7697], ["Ga", 0.3993, 0.382, 0.9175], ["O", 0.7362, 0.4, 0.8483], ["O", 0.6, 0.1348, 0.4437], ["O", 0.2736, 0.4279, 0.8855], ["Y", 0.757, 0.0189, 0.5927], ["O", 0.6234, 0.5341, 0.7002], ["O", 0.1045, 0.8969, 0.5373], ["O", 0.6353, 0.6122, 0.4433], ["Ga", 0.9885, 0.3216, 0.6993], ["O", 0.975, 0.6889, 0.5529], ["Ga", 0.1582, 0.3064, 0.5358], ["O", 0.0673, 0.8672, 0.8092], ["Ga", 0.8151, 0.0975, 0.7904], ["O", 0.0508, 0.6466, 0.7426], ["Ga", 0.5863, 0.5147, 0.8474], ["O", 0.329, 0.1719, 0.6646], ["O", 0.2032, 0.0336, 0.9474], ["O", 0.2032, 0.1513, 0.5491], ["O", 0.7998, 0.7565, 0.4767], ["O", 0.7857, 0.6453, 0.7392], ["O", 0.62, 0.4895, 0.7906], ["O", 0.5497, 0.3408, 0.6174], ["O", 0.3334, 0.3518, 0.5555], ["O", 0.1428, 0.3432, 0.8204], ["O", 0.1144, 0.4064, 0.676], ["O", 0.6123, 0.1398, 0.86], ["O", 0.1857, 0.6118, 0.8261], ["Ga", 0.1971, 0.775, 0.8171], ["Ga", 0.3025, 0.5816, 0.8642], ["Ga", 0.1331, 0.3403, 0.8753], ["O", 0.6591, 0.7835, 0.6715], ["O", 0.7876, 0.812, 0.9069], ["Y", 0.6829, 0.3483, 0.6743], ["Ga", 0.6249, 0.1408, 0.5017], ["O", 0.7765, 0.2212, 0.9082], ["Ga", 0.9329, 0.8724, 0.841], ["O", 0.8246, 0.989, 0.8313], ["O", 0.6793, 0.1725, 0.5579], ["O", 0.4455, 0.0128, 0.7979], ["Ga", 0.7408, 0.6535, 0.6834], ["O", 0.1585, 0.0924, 0.7845], ["O", 0.1372, 0.5182, 0.9625], ["O", 0.9139, 0.2247, 0.8049], ["O", 0.6858, 0.0198, 0.9541], ["O", 0.6707, 0.9545, 0.7329], ["Ga", 0.9003, 0.3036, 0.9264], ["O", 0.2193, 0.772, 0.4792], ["Y", 0.5409, 0.1054, 0.7412], ["Ga", 0.4479, 0.5209, 0.6974], ["O", 0.3664, 0.2056, 0.7538], ["Ga", 0.6766, 0.3325, 0.5711], ["O", 0.4661, 0.1982, 0.5114], ["O", 0.9403, 0.9486, 0.4704], ["O", 0.3125, 0.8301, 0.8496], ["O", 0.4438, 0.9484, 0.7094], ["O", 0.8586, 0.3796, 0.4452], ["O", 0.0746, 0.7742, 0.9615], ["O", 0.8818, 0.3678, 0.9782], ["Ga", 0.5869, 0.7224, 0.578], ["Y", 0.874, 0.5601, 0.8651], ["O", 0.2315, 0.7342, 0.5691], ["O", 0.3888, 0.4255, 0.9726], ["O", 0.2963, 0.5223, 0.7329], ["O", 0.4147, 0.6732, 0.6875], ["O", 0.369, 0.8599, 0.9764], ["Y", 0.1265, 0.4953, 0.7768], ["O", 0.8376, 0.3614, 0.7146], ["Y", 0.8782, 0.5564, 0.5863], ["Ga", 0.1263, 0.6464, 0.9313], ["Ga", 0.2557, 0.8382, 0.5281], ["O", 0.6002, 0.1744, 0.6774], ["O", 0.0146, 0.5691, 0.4701], ["Y", 0.0215, 0.7146, 0.6766], ["O", 0.1094, 0.115, 0.4574], ["O", 0.4637, 0.3651, 0.6922], ["O", 0.5576, 0.8938, 0.8625], ["Ga", 0.9512, 0.2658, 0.608], ["O", 0.979, 0.9495, 0.8964], ["O", 0.0914, 0.3113, 0.7436], ["Y", 0.0105, 0.7398, 0.4905], ["O", 0.4889, 0.46, 0.4738], ["O", 0.6015, 0.8849, 0.5883], ["Y", 0.4659, 0.8127, 0.8109], ["O", 0.1066, 0.0214, 0.6868], ["O", 0.7726, 0.5656, 0.943], ["O", 0.9292, 0.5055, 0.798], ["O", 0.0053, 0.2686, 0.5189], ["O", 0.4752, 0.6219, 0.5995], ["Ga", 0.4797, 0.049, 0.8546], ["O", 0.3997, 0.2306, 0.9379], ["O", 0.9257, 0.8384, 0.7143], ["O", 0.9983, 0.6792, 0.8972], ["O", 0.987, 0.3968, 0.8913], ["O", 0.802, 0.3493, 0.6123], ["O", 0.9543, 0.1093, 0.5912], ["O", 0.6377, 0.9688, 0.5], ["O", 0.4279, 0.8923, 0.451], ["O", 0.2751, 0.6694, 0.9097], ["Ga", 0.8711, 0.3336, 0.4979], ["O", 0.8595, 0.6108, 0.6505], ["Ga", 0.3028, 0.128, 0.9074], ["O", 0.7906, 0.4266, 0.5347], ["Ga", 0.0631, 0.0714, 0.9223], ["Ga", 0.994, 0.0315, 0.6457], ["O", 0.8796, 0.7273, 0.8221], ["O", 0.9005, 0.0493, 0.7459], ["O", 0.3522, 0.164, 0.8503], ["Ga", 0.9144, 0.659, 0.7733], ["O", 0.5483, 0.7277, 0.9462], ["O", 0.0697, 0.3731, 0.5869], ["Y", 0.3064, 0.6889, 0.628], ["Y", 0.405, 0.8237, 0.9101], ["Ga", 0.2896, 0.6924, 0.7254], ["O", 0.1062, 0.617, 0.6247], ["O", 0.5468, 0.7366, 0.7553], ["Y", 0.646, 0.5619, 0.5077], ["Ga", 0.9384, 0.8142, 0.9292], ["O", 0.8526, 0.9545, 0.5431], ["O", 0.3551, 0.8798, 0.623], ["O", 0.4493, 0.6128, 0.8434], ["Y", 0.0199, 0.0647, 0.5246], ["O", 0.3161, 0.4779, 0.6275], ["Ga", 0.0683, 0.2255, 0.7916], ["Ga", 0.5644, 0.841, 0.7111], ["O", 0.8845, 0.8709, 0.9823], ["O", 0.9874, 0.1827, 0.9529], ["Ga", 0.8131, 0.9548, 0.708]]}, "definitions": "The barrier for holes is the channel's valence edge less the insulator's, and that for electrons is the insulator's conduction edge less the channel's. By our own rule, the glass's valence edge passes over one filled level for every 20 anions, which in oxides usually puts it 0.2 to 0.7 eV under the highest, and with nitrogen can put it further. Its conduction edge passes over up to as many empty levels that are spread over fewer than ten atoms.", "run_times": ["r²SCAN and HSE06 on the channel's crystal in our DFT code (8 atoms): 46 s on 16 vCPUs (Intel Xeon).", "melt, quench and vibrations of the glass with PET-MAD, 6 runs (115 atoms): 2,493 to 2,581 s each on 4 vCPUs (AMD EPYC).", "r²SCAN relaxation of the glass in our DFT code, 6 runs (115 atoms): 159 to 598 s each on 16 vCPUs (AMD EPYC, Intel Xeon).", "levels of the glass in our DFT code, once with HSE06 and twice with dielectric-dependent PBE0, 6 runs (115 atoms): 374 to 650 s each on 16 vCPUs (AMD EPYC).", "melt and quench of the insulator on the channel with PET-MAD, 10 runs (250 atoms): 630 to 1,805 s each on 16 vCPUs (AMD EPYC, Intel Xeon).", "r²SCAN relaxation of the stack in our DFT code, 10 runs (250 atoms): 332 to 752 s each on 16 vCPUs (AMD EPYC, Intel Xeon)."]}